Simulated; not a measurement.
{"material": "amorphous SiO₂/largely crystalline HfO₂ with an oxide layer of 50% Lu and 50% Mo", "family": "dipole layers between amorphous silica and largely crystalline hafnia", "design": {"dopant": "Lu", "codopant": "Mo", "share": 50}, "added_cations_1e14_per_cm2": {"Lu": 3.63, "Mo": 3.63}, "method": "Learned potentials made this structure. NEP89 quenched the two films, and PET-MAD relaxed them, and then, with every mass set to 25 u, melted the middle of the stack at 5000 K, held it at 3200 K for 4.5 ps, cooled it to 1400 K in 9 ps and then to 100 K, and relaxed it. r²SCAN at 500 eV (PAW, Γ point, dipole correction) then relaxed it for up to 12 steps, towards 0.12 eV/Å. Atoms tagged 0 stayed where the potentials put them, and those tagged 2 moved as one body. The undoped stacks' and crystalline oxides' values were calculated beforehand in the DFT code, with the same PAW files. A threshold shift is the vacuum step of a blank, which is the same stack with a layer of HfO₂, less this stack's.", "check_against_measurements": "This method missed its check: for six elements, differences between mean shifts were 0.32 V off, where 0.25 was allowed and predicting no change gives 0.44. That supports a large change's direction, and not its size. The other quantities are unchecked. No measured shift was compared for Lu. No measured shift was compared for Mo.", "limits": "There is no silicon channel, gate metal or fixed charge, and the layer was put at the interface by hand. The potentials have no explicit long-range electrostatics. PET-MAD's energies favour large dipoles more than r²SCAN's do, so it probably exaggerates differences between layers. The slab's free faces can set its gap. The melt's height is fixed by an assumed volume for each oxide, which the added thickness mostly repeats.", "note": "This is one small glass. Its step scatters from glass to glass by 0.6 to 1.2 V, depending on the layer, so only the mean of many is a prediction. A state's shares are as the DFT code divides it among the atoms, and another division would give other shares.", "zero_of_the_shifts": "The blank only adds HfO₂ to HfO₂, which should shift nothing, yet its vacuum step lies 0.26 ± 0.05 V from that of the stack with no layer, for an unknown cause. So the zero of these shifts is unsure by about that much, and those from the blank were mostly more negative than the measured ones. This layer's mean shift is negative from the blank and positive from the stack with no layer, so the calculation doesn't show which way it moves a threshold.", "threshold_shift_of_all_cells_V": {"mean": -0.122, "standard_error": 0.081, "cells": 127, "mean_from_the_stack_with_no_layer": 0.147}, "r2SCAN": {"vacuum_step_hafnia_less_silica_eV": -0.192, "slab_gap_eV": 2.886, "highest_filled_state_shares": {"O": 0.83, "Si": 0.0, "Hf": 0.03, "Mo": 0.0, "Lu": 0.14}, "lowest_empty_state_shares": {"O": 0.4, "Si": 0.0, "Hf": 0.05, "Mo": 0.54, "Lu": 0.0}, "threshold_shift_V": -1.236, "largest_force_left_eV_per_angstrom": 0.47, "dopants": {"Lu": {"effective_coordination_number": 5.97, "oxygen_bond_angstrom": 2.226, "share_of_its_oxygens_on_Si": 0.08, "share_of_its_oxygens_on_Hf": 0.62}, "Mo": {"effective_coordination_number": 3.93, "oxygen_bond_angstrom": 1.776, "share_of_its_oxygens_on_Si": 0.0, "share_of_its_oxygens_on_Hf": 0.47}}, "Si_O_Si_bridges": 45, "oxygens_on_one_Si": 6, "O_O_bonds": 0}, "structure_from_the_learned_potentials": {"cell_angstrom": [10.5, 10.5, 30.0], "elements": "O Si Si Si O O O Si O O O Si Si O Si O Si Si Si O Si O O Si O O O Si Si O O O O O Si O O Si O O Si O O O O Si O O Si O O O O Si O Si O O O Si Si O O Si O O O O O O O O O O O O O O O Hf O O O Hf O O O Hf O O Hf O Hf O O O O Hf O O O Hf O O Hf O O Hf Hf Hf O O O Hf O Hf O O O O O Hf Hf Hf Hf O O O Hf Hf O O Hf O O O Hf Hf Hf O Hf O O O Mo O Lu O O O O O O O Mo Mo O O O Lu Lu O O O O Lu O Mo O O", "tags": "00111100000110111001000110100110001110100111110011010100111110001101111012212111111212121221211121122221122121122121221212122111122212221121222111111111111111111111111111", "positions_angstrom": [[3.377, 3.662, 5.89], [4.443, 4.417, 6.874], [7.224, 6.65, 8.99], [4.065, 1.841, 11.708], [7.831, 7.004, 12.129], [0.561, 6.161, 12.216], [4.053, 10.207, 8.339], [3.452, 9.07, 7.336], [10.32, 10.194, 5.704], [0.429, 7.787, 6.987], [9.6, 4.135, 7.202], [3.802, 8.514, 12.061], [4.777, 10.17, 9.789], [0.727, 4.237, 5.246], [0.4, 5.481, 13.706], [3.879, 0.682, 10.625], [0.804, 7.6, 11.437], [1.226, 7.245, 8.335], [0.24, 4.218, 8.32], [0.858, 3.928, 13.786], [5.361, 7.169, 6.818], [0.87, 9.965, 8.159], [9.397, 2.346, 5.213], [8.454, 8.262, 11.269], [0.871, 1.278, 9.938], [4.699, 8.564, 6.432], [8.08, 1.952, 10.771], [9.644, 3.925, 5.615], [10.428, 0.563, 8.834], [2.198, 8.267, 11.878], [9.041, 10.484, 9.422], [4.219, 6.012, 6.751], [7.773, 5.666, 7.846], [6.551, 6.678, 5.826], [1.357, 2.392, 11.026], [4.602, 3.089, 10.824], [9.813, 3.836, 9.627], [0.819, 9.331, 6.659], [6.004, 3.108, 15.15], [2.749, 7.837, 8.174], [1.814, 3.294, 6.093], [8.22, 7.716, 9.713], [2.475, 2.026, 12.147], [4.016, 9.678, 13.126], [1.325, 6.171, 14.842], [4.473, 5.584, 12.317], [6.019, 4.172, 6.482], [0.948, 5.666, 8.432], [7.763, 0.388, 10.343], [6.311, 0.236, 9.633], [9.992, 1.498, 7.58], [9.97, 8.466, 11.765], [1.41, 1.772, 5.683], [3.659, 4.072, 9.957], [2.364, 9.515, 6.208], [7.235, 5.285, 6.336], [4.447, 7.145, 12.66], [2.088, 3.624, 10.203], [0.757, 7.631, 9.828], [9.152, 3.174, 10.956], [7.286, 5.569, 11.636], [4.112, 3.984, 8.399], [5.928, 7.349, 8.346], [10.37, 1.303, 5.999], [6.782, 5.582, 10.133], [10.451, 2.713, 11.781], [1.483, 3.366, 7.691], [7.737, 9.708, 11.482], [4.607, 8.783, 10.639], [8.368, 4.328, 11.898], [3.927, 5.476, 10.765], [8.346, 4.826, 5.22], [0.235, 4.51, 20.063], [3.382, 5.34, 22.97], [10.381, 0.089, 22.966], [8.61, 1.408, 21.154], [6.881, 7.867, 22.779], [1.767, 9.413, 20.883], [5.317, 3.859, 20.572], [3.371, 8.097, 20.681], [5.124, 6.702, 21.072], [1.584, 1.77, 21.092], [3.351, 2.067, 14.936], [10.382, 3.866, 24.355], [3.06, 9.389, 18.547], [8.63, 2.572, 24.727], [8.685, 6.665, 21.115], [1.631, 1.203, 23.249], [3.03, 4.26, 19.531], [5.131, 7.825, 24.735], [3.382, 3.865, 24.352], [1.009, 8.16, 16.598], [5.133, 1.202, 23.249], [5.546, 7.112, 17.25], [10.403, 6.935, 19.016], [3.588, 4.188, 16.487], [3.38, 2.614, 22.766], [10.378, 6.431, 16.365], [5.129, 1.362, 21.129], [1.635, 5.012, 24.786], [3.381, 0.087, 22.963], [8.632, 6.458, 23.266], [1.631, 2.572, 24.72], [3.286, 6.876, 19.065], [1.658, 5.666, 19.176], [8.632, 10.269, 24.783], [10.382, 5.342, 22.974], [6.874, 8.083, 20.518], [10.381, 9.122, 24.362], [4.58, 0.488, 14.484], [1.453, 0.442, 17.109], [5.132, 2.571, 24.721], [10.374, 2.618, 22.768], [8.952, 5.527, 19.472], [5.132, 5.011, 24.785], [10.438, 8.242, 20.63], [10.373, 7.869, 22.78], [8.629, 7.826, 24.741], [8.646, 0.413, 16.859], [6.88, 2.615, 22.767], [6.877, 5.589, 15.518], [8.631, 1.205, 23.252], [6.828, 2.539, 20.657], [5.134, 6.454, 23.263], [6.883, 3.864, 24.354], [8.388, 7.777, 16.45], [0.064, 9.542, 19.065], [5.898, 3.945, 17.839], [1.521, 0.424, 19.45], [3.382, 9.12, 24.358], [6.884, 5.34, 22.971], [1.633, 10.268, 24.78], [10.152, 2.72, 20.69], [5.13, 10.267, 24.781], [1.629, 7.826, 24.733], [8.633, 5.013, 24.787], [2.593, 3.845, 14.714], [3.572, 2.707, 20.662], [6.882, 9.12, 24.361], [8.349, 3.8, 20.256], [1.632, 6.455, 23.263], [6.882, 0.087, 22.966], [3.379, 7.865, 22.778], [8.619, 9.148, 20.775], [5.024, 3.056, 16.6], [10.399, 1.615, 19.108], [4.956, 5.515, 19.253], [7.085, 6.417, 19.072], [3.336, 1.391, 19.205], [9.442, 5.567, 14.492], [9.259, 9.956, 14.31], [5.045, 9.187, 20.626], [6.886, 9.226, 18.864], [4.918, 1.311, 16.961], [8.25, 0.515, 15.162], [2.228, 9.411, 16.93], [1.052, 5.241, 17.326], [6.07, 5.097, 12.599], [5.08, 1.603, 12.892], [5.213, 0.125, 19.023], [7.758, 4.132, 14.255], [8.528, 2.213, 14.57], [1.611, 6.769, 21.09], [8.776, 5.4, 17.406], [3.664, 4.675, 13.347], [8.617, 0.066, 19.057], [6.876, 1.434, 19.051], [7.177, 6.592, 16.941], [3.456, 9.579, 15.692], [6.483, 0.058, 14.919]]}, "structure_after_r2SCAN": {"cell_angstrom": [10.5, 10.5, 30.0], "elements": "O Si Si Si O O O Si O O O Si Si O Si O Si Si Si O Si O O Si O O O Si Si O O O O O Si O O Si O O Si O O O O Si O O Si O O O O Si O Si O O O Si Si O O Si O O O O O O O O O O O O O O O Hf O O O Hf O O O Hf O O Hf O Hf O O O O Hf O O O Hf O O Hf O O Hf Hf Hf O O O Hf O Hf O O O O O Hf Hf Hf Hf O O O Hf Hf O O Hf O O O Hf Hf Hf O Hf O O O Mo O Lu O O O O O O O Mo Mo O O O Lu Lu O O O O Lu O Mo O O", "tags": "00111100000110111001000110100110001110100111110011010100111110001101111012212111111212121221211121122221122121122121221212122111122212221121222111111111111111111111111111", "positions_angstrom": [[3.377, 3.662, 5.89], [4.443, 4.417, 6.874], [7.231, 6.661, 8.989], [4.088, 1.842, 11.734], [7.849, 7.059, 12.1], [0.49, 6.273, 12.236], [4.053, 10.207, 8.339], [3.452, 9.07, 7.336], [10.32, 10.194, 5.704], [0.429, 7.787, 6.987], [9.6, 4.135, 7.202], [3.801, 8.503, 12.054], [4.76, 10.202, 9.807], [0.727, 4.237, 5.246], [0.24, 5.779, 13.814], [3.822, 0.683, 10.658], [0.788, 7.667, 11.432], [1.226, 7.245, 8.335], [0.24, 4.218, 8.32], [0.819, 4.259, 13.945], [5.361, 7.169, 6.818], [0.87, 9.965, 8.159], [9.397, 2.346, 5.213], [8.454, 8.315, 11.237], [0.858, 1.287, 9.958], [4.699, 8.564, 6.432], [8.126, 1.977, 10.806], [9.644, 3.925, 5.615], [10.428, 0.563, 8.834], [2.198, 8.33, 11.828], [9.02, 10.517, 9.41], [4.219, 6.012, 6.751], [7.773, 5.666, 7.846], [6.551, 6.678, 5.826], [1.367, 2.423, 11.019], [4.634, 3.057, 10.81], [9.841, 3.821, 9.633], [0.819, 9.331, 6.659], [5.733, 3.434, 15.288], [2.749, 7.837, 8.174], [1.814, 3.294, 6.093], [8.22, 7.755, 9.68], [2.49, 2.126, 12.186], [4.055, 9.607, 13.166], [0.923, 6.851, 14.818], [4.489, 5.57, 12.297], [6.019, 4.172, 6.482], [0.948, 5.666, 8.432], [7.756, 0.437, 10.351], [6.282, 0.315, 9.663], [9.992, 1.498, 7.58], [9.969, 8.584, 11.699], [1.41, 1.772, 5.683], [3.695, 4.056, 9.957], [2.364, 9.515, 6.208], [7.235, 5.285, 6.336], [4.418, 7.123, 12.637], [2.12, 3.621, 10.184], [0.745, 7.64, 9.816], [9.183, 3.214, 10.999], [7.335, 5.601, 11.642], [4.112, 3.984, 8.399], [5.928, 7.349, 8.346], [10.37, 1.303, 5.999], [6.798, 5.614, 10.147], [10.503, 2.782, 11.822], [1.483, 3.366, 7.691], [7.709, 9.742, 11.466], [4.624, 8.81, 10.646], [8.407, 4.384, 11.873], [3.985, 5.462, 10.733], [8.346, 4.826, 5.22], [0.161, 5.097, 20.261], [3.304, 5.947, 23.188], [10.303, 0.696, 23.184], [8.542, 1.992, 21.358], [6.803, 8.474, 22.997], [1.709, 10.031, 21.1], [5.257, 4.44, 20.74], [3.303, 8.69, 20.91], [5.047, 7.287, 21.282], [1.515, 2.355, 21.293], [3.127, 1.737, 14.807], [10.304, 4.473, 24.573], [2.978, 9.962, 18.782], [8.552, 3.179, 24.945], [8.55, 7.243, 21.348], [1.553, 1.81, 23.467], [2.932, 4.874, 19.758], [5.053, 8.432, 24.953], [3.304, 4.471, 24.57], [0.864, 8.719, 16.86], [5.055, 1.808, 23.467], [5.461, 7.487, 17.4], [10.317, 7.542, 19.316], [3.141, 4.059, 16.271], [3.302, 3.22, 22.984], [10.303, 6.994, 16.458], [5.051, 1.952, 21.33], [1.557, 5.619, 25.004], [3.303, 0.693, 23.181], [8.553, 7.065, 23.484], [1.553, 3.179, 24.938], [3.211, 7.48, 19.271], [1.568, 6.292, 19.395], [8.554, 10.876, 25.001], [10.304, 5.949, 23.192], [6.797, 8.649, 20.736], [10.302, 9.728, 24.58], [4.558, 0.402, 14.536], [1.485, 0.97, 17.202], [5.054, 3.178, 24.939], [10.296, 3.224, 22.986], [8.883, 6.128, 19.716], [5.054, 5.618, 25.003], [10.383, 8.864, 20.864], [10.294, 8.476, 22.998], [8.551, 8.433, 24.959], [8.61, 0.777, 17.06], [6.802, 3.222, 22.985], [6.808, 5.854, 15.796], [8.553, 1.812, 23.47], [6.76, 3.124, 20.873], [5.056, 7.06, 23.481], [6.805, 4.471, 24.572], [8.201, 8.228, 16.42], [0.008, 10.151, 19.281], [5.419, 4.42, 17.942], [1.466, 1.025, 19.638], [3.304, 9.727, 24.576], [6.806, 5.947, 23.189], [1.555, 10.874, 24.998], [10.084, 3.306, 20.888], [5.052, 10.874, 24.999], [1.551, 8.432, 24.951], [8.555, 5.62, 25.005], [2.553, 3.534, 14.418], [3.501, 3.318, 20.868], [6.804, 9.726, 24.579], [8.277, 4.367, 20.419], [1.554, 7.062, 23.481], [6.804, 0.694, 23.184], [3.301, 8.472, 22.996], [8.541, 9.729, 20.986], [4.746, 3.344, 16.738], [10.341, 2.216, 19.295], [4.867, 6.107, 19.439], [7.009, 6.965, 19.242], [3.267, 2.028, 19.38], [9.234, 5.742, 14.469], [9.326, 10.367, 14.508], [4.976, 9.77, 20.873], [6.802, 9.795, 19.084], [4.79, 1.623, 17.151], [8.2, 0.807, 15.363], [2.176, 9.891, 17.151], [1.026, 5.968, 17.506], [6.103, 5.156, 12.613], [5.068, 1.592, 12.936], [5.136, 0.718, 19.279], [7.549, 4.415, 14.455], [8.359, 2.514, 14.772], [1.549, 7.381, 21.318], [8.75, 5.986, 17.628], [3.684, 4.608, 13.262], [8.542, 0.659, 19.289], [6.8, 2.043, 19.241], [7.112, 7.02, 17.1], [3.43, 9.747, 15.919], [6.473, 0.226, 15.107]]}, "run_times": ["melt and quench of 2 cells with the learned potential PET-MAD, 64 runs (170 atoms): 2,502 to 6,261 s each on 4 vCPUs (AMD EPYC, Intel Xeon).", "r²SCAN relaxation, 128 runs (170 atoms): 121 to 1,230 s each on 16 vCPUs (AMD EPYC, Intel Xeon).", "HSE06 single point, 4 runs (170 atoms): 420 to 879 s each on 16 vCPUs (AMD EPYC)."]}